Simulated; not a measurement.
{"material": "amorphous SiO₂/largely crystalline HfO₂ with an oxide layer of 75% Ho and 25% U", "family": "dipole layers between amorphous silica and largely crystalline hafnia", "design": {"dopant": "U", "codopant": "Ho", "share": 75}, "added_cations_1e14_per_cm2": {"Ho": 5.44, "U": 1.81}, "method": "Learned potentials made this structure. NEP89 quenched the two films, and PET-MAD relaxed them, and then, with every mass set to 25 u, melted the middle of the stack at 5000 K, held it at 3200 K for 4.5 ps, cooled it to 1400 K in 9 ps and then to 100 K, and relaxed it. r²SCAN in our DFT code at 500 eV (PAW, Γ point, dipole correction) then relaxed it for up to 12 steps, towards 0.12 eV/Å. Atoms tagged 0 stayed where the potentials put them, and those tagged 2 moved as one body. The undoped stacks' and crystalline oxides' values were calculated beforehand in our DFT code, with the same PAW files. A threshold shift is the vacuum step of a blank, which is the same stack with a layer of HfO₂, less this stack's. The learned potential is poor for open 4f shells, so it melted Y in place of Ho, and only the DFT relaxation tells the two apart. There Ho is trivalent, with its 4f electrons held in the core, so their levels are left out of the gap.", "check_against_measurements": "This method missed its check: for six elements, differences between mean shifts were 0.32 V off, where 0.25 was allowed and predicting no change gives 0.44. That supports a large change's direction, and not its size. The other quantities are unchecked. No measured shift was compared for Ho. No measured shift was compared for U.", "limits": "There is no silicon channel, gate metal or fixed charge, and the layer was put at the interface by hand. The potentials have no explicit long-range electrostatics. PET-MAD's energies favour large dipoles more than r²SCAN's do, so it probably exaggerates differences between layers. The slab's free faces can set its gap. The melt's height is fixed by an assumed volume for each oxide, which the added thickness mostly repeats.", "note": "This is one small glass. Its step scatters from glass to glass by 0.6 to 1.2 V, depending on the layer, so only the mean of many is a prediction. A state's shares are as our DFT code divides it among the atoms, and another division would give other shares.", "caution": "Some of these results are doubtful; see the notes after them.", "zero_of_the_shifts": "The blank only adds HfO₂ to HfO₂, which should shift nothing, yet its vacuum step lies 0.26 ± 0.05 V from that of the stack with no layer, for an unknown cause. So the zero of these shifts is unsure by about that much, and those from the blank were mostly more negative than the measured ones. This layer's mean shift is negative from the blank and positive from the stack with no layer, so the calculation doesn't show which way it moves a threshold.", "threshold_shift_of_all_cells_V": {"mean": -0.225, "standard_error": 0.073, "cells": 126, "mean_from_the_stack_with_no_layer": 0.042}, "r2SCAN": {"vacuum_step_hafnia_less_silica_eV": -2.172, "slab_gap_eV": 1.339, "highest_filled_state_shares": {"O": 0.95, "Si": 0.02, "Hf": 0.01, "Ho": 0.01, "U": 0.0}, "lowest_empty_state_shares": {"O": 0.1, "Si": 0.0, "Hf": 0.0, "Ho": 0.0, "U": 0.9}, "threshold_shift_V": 0.758, "largest_force_left_eV_per_angstrom": 0.064, "dopants": {"Ho": {"effective_coordination_number": 5.05, "oxygen_bond_angstrom": 2.224, "share_of_its_oxygens_on_Si": 0.48, "share_of_its_oxygens_on_Hf": 0.52}, "U": {"effective_coordination_number": 4.7, "oxygen_bond_angstrom": 2.018, "share_of_its_oxygens_on_Si": 0.3, "share_of_its_oxygens_on_Hf": 0.5}}, "Si_O_Si_bridges": 39, "oxygens_on_one_Si": 18, "O_O_bonds": 0}, "structure_from_the_learned_potentials": {"cell_angstrom": [10.5, 10.5, 29.0], "elements": "O O O O O Si Si O Si Si Si O Si Si O O O Si O Si Si O O Si Si Si O O O O O Si O O O O O O O O Si O O O Si O O O O O O O O Si O O O Si Si O Si Si Si O Si O Si O O O O O Hf O O O Hf O Hf O O O O O O O Hf O O O Hf Hf O O O O Hf O O O O O O Hf Hf O Hf O Hf O O Hf O O Hf Hf O O Hf O Hf O Hf O Hf O Hf O O Hf O Hf O O Hf O O O O O O O Hf Hf Ho O U Ho O U Ho O Ho O O O O O Ho O O O O O O Ho O", "tags": "10101100000011110010110100110001001100111010000101011100101101001011011021122222121211221221222121211111111222211122211221121112221212122121121111111111111111111111111", "positions_angstrom": [[2.584, 5.351, 15.61], [6.463, 9.793, 5.121], [7.346, 7.997, 11.565], [7.145, 3.904, 5.502], [8.316, 5.632, 12.266], [9.432, 0.803, 8.889], [5.062, 9.721, 5.959], [4.737, 3.018, 6.045], [2.286, 0.317, 6.038], [1.471, 7.931, 7.307], [6.609, 5.971, 8.394], [3.157, 4.156, 7.775], [3.03, 4.022, 14.756], [7.077, 6.391, 11.601], [1.317, 8.268, 8.901], [1.843, 2.871, 14.763], [5.326, 6.929, 8.019], [5.747, 4.28, 6.236], [3.899, 9.131, 16.444], [3.699, 2.698, 7.235], [1.379, 9.601, 9.851], [2.616, 0.065, 9.341], [3.79, 0.089, 5.402], [1.57, 1.489, 13.955], [8.681, 3.822, 6.07], [6.807, 9.943, 8.388], [10.28, 10.233, 9.792], [6.842, 5.716, 15.357], [4.597, 8.189, 5.849], [6.177, 4.528, 7.787], [0.676, 4.201, 8.414], [3.477, 1.444, 9.641], [8.748, 3.639, 7.689], [8.982, 10.395, 5.182], [3.207, 4.317, 13.105], [6.733, 5.945, 10.035], [1.889, 9.407, 6.75], [8.011, 6.479, 7.673], [9.786, 2.19, 9.609], [7.818, 0.612, 8.949], [2.155, 4.047, 9.106], [4.516, 2.015, 8.453], [2.939, 0.707, 13.463], [9.978, 0.842, 7.398], [9.97, 1.032, 5.782], [5.452, 10.163, 7.498], [8.366, 7.775, 5.359], [2.275, 2.543, 9.694], [2.732, 6.909, 7.055], [1.545, 9.351, 11.397], [0.962, 0.732, 5.174], [1.636, 8.379, 14.918], [2.687, 6.775, 12.277], [2.363, 5.256, 12.041], [9.45, 2.54, 5.423], [2.49, 1.681, 6.912], [1.352, 7.47, 17.83], [7.912, 9.303, 5.7], [5.996, 6.761, 14.302], [6.205, 9.244, 9.698], [9.066, 6.73, 6.414], [6.368, 9.261, 11.33], [4.341, 6.862, 6.71], [4.889, 5.607, 5.805], [0.355, 9.403, 14.859], [9.337, 5.275, 5.732], [9.738, 3.702, 8.978], [8.126, 0.749, 14.213], [0.046, 7.358, 6.744], [2.488, 4.962, 10.407], [9.402, 4.549, 10.266], [7.828, 9.237, 7.334], [9.528, 9.412, 22.339], [3.939, 7.291, 18.061], [4.043, 5.929, 20.252], [0.141, 0.663, 22.06], [6.86, 7.662, 23.43], [5.708, 2.412, 23.869], [4.269, 2.41, 22.35], [2.9, 9.404, 23.812], [1.479, 5.991, 19.928], [0.456, 5.913, 23.875], [9.222, 9.452, 20.254], [5.709, 5.916, 23.869], [0.392, 1.788, 12.825], [9.108, 4.13, 18.172], [6.86, 4.163, 23.435], [2.899, 5.907, 23.823], [6.525, 7.543, 17.972], [0.142, 4.161, 22.063], [9.526, 2.413, 22.342], [2.949, 7.32, 16.117], [2.863, 0.661, 21.864], [5.389, 4.16, 22.054], [2.9, 2.403, 23.828], [4.472, 7.04, 14.816], [9.527, 5.913, 22.338], [3.53, 2.435, 20.208], [0.457, 2.41, 23.879], [4.344, 3.272, 15.37], [6.895, 8.084, 14.509], [6.772, 2.362, 19.55], [10.043, 9.252, 13.506], [2.734, 4.298, 19.742], [10.436, 5.906, 18.42], [1.323, 1.04, 18.568], [2.64, 7.624, 19.672], [5.39, 7.659, 22.044], [4.271, 5.909, 22.349], [2.866, 7.648, 21.864], [8.147, 2.416, 23.807], [7.815, 7.785, 19.762], [0.865, 0.448, 15.046], [8.282, 2.561, 12.099], [1.608, 7.658, 23.449], [1.607, 4.158, 23.455], [8.116, 4.162, 21.85], [9.204, 7.69, 18.355], [5.362, 5.902, 18.604], [8.116, 0.667, 21.85], [6.857, 0.663, 23.433], [9.016, 0.668, 18.18], [10.392, 2.437, 18.339], [8.148, 9.413, 23.8], [2.973, 0.536, 19.657], [6.737, 9.554, 19.573], [5.169, 9.325, 17.882], [2.864, 4.15, 21.871], [0.458, 9.41, 23.876], [4.273, 9.409, 22.341], [9.04, 3.933, 14.373], [1.609, 0.658, 23.451], [4.019, 4.371, 18.226], [0.144, 7.663, 22.055], [7.803, 4.148, 19.704], [5.709, 9.412, 23.863], [8.148, 5.916, 23.802], [4.125, 9.273, 19.987], [8.118, 7.66, 21.848], [9.359, 2.418, 20.172], [9.283, 5.842, 20.142], [5.387, 0.662, 22.048], [7.822, 0.689, 19.839], [8.212, 4.366, 16.093], [9.286, 0.299, 12.258], [5.894, 6.223, 12.741], [9.546, 3.905, 12.358], [2.898, 8.723, 12.874], [4.936, 9.326, 12.141], [8.373, 0.83, 16.076], [0.095, 9.433, 18.416], [6.741, 5.947, 20.071], [5.075, 0.997, 12.789], [9.743, 2.358, 16.424], [7.11, 2.484, 16.264], [4.357, 1.426, 10.963], [0.762, 4.929, 12.432], [6.86, 10.051, 16.757], [5.168, 2.73, 17.315], [9.43, 5.935, 16.515], [6.634, 4.505, 17.897], [4.427, 0.734, 18.213], [1.646, 9.343, 19.869], [7.078, 0.112, 11.85], [1.151, 3.984, 18.502], [8.063, 7.687, 16.23], [9.796, 9.296, 16.148]]}, "structure_after_r2SCAN": {"cell_angstrom": [10.5, 10.5, 29.0], "elements": "O O O O O Si Si O Si Si Si O Si Si O O O Si O Si Si O O Si Si Si O O O O O Si O O O O O O O O Si O O O Si O O O O O O O O Si O O O Si Si O Si Si Si O Si O Si O O O O O Hf O O O Hf O Hf O O O O O O O Hf O O O Hf Hf O O O O Hf O O O O O O Hf Hf O Hf O Hf O O Hf O O Hf Hf O O Hf O Hf O Hf O Hf O Hf O O Hf O Hf O O Hf O O O O O O O Hf Hf Ho O U Ho O U Ho O Ho O O O O O Ho O O O O O O Ho O", "tags": "10101100000011110010110100110001001100111010000101011100101101001011011021122222121211221221222121211111111222211122211221121112221212122121121111111111111111111111111", "positions_angstrom": [[2.46, 5.157, 15.46], [6.463, 9.793, 5.121], [7.339, 7.945, 11.563], [7.145, 3.904, 5.502], [8.329, 5.589, 12.25], [9.424, 0.817, 8.876], [5.062, 9.721, 5.959], [4.737, 3.018, 6.045], [2.286, 0.317, 6.038], [1.471, 7.931, 7.307], [6.609, 5.971, 8.394], [3.157, 4.156, 7.775], [2.982, 3.863, 14.593], [7.093, 6.336, 11.555], [1.296, 8.273, 8.897], [1.803, 2.712, 14.614], [5.326, 6.929, 8.019], [5.747, 4.28, 6.236], [3.813, 8.976, 16.047], [3.699, 2.698, 7.235], [1.36, 9.601, 9.838], [2.577, 0.083, 9.332], [3.79, 0.089, 5.402], [1.549, 1.347, 13.777], [8.681, 3.822, 6.07], [6.807, 9.943, 8.388], [10.255, 10.243, 9.8], [6.858, 5.55, 15.141], [4.597, 8.189, 5.849], [6.177, 4.528, 7.787], [0.676, 4.201, 8.414], [3.465, 1.448, 9.627], [8.748, 3.639, 7.689], [8.982, 10.395, 5.182], [3.182, 4.225, 12.978], [6.755, 5.905, 10.011], [1.889, 9.407, 6.75], [8.011, 6.479, 7.673], [9.814, 2.203, 9.591], [7.815, 0.614, 8.968], [2.159, 4.06, 9.086], [4.516, 2.015, 8.453], [2.95, 0.61, 13.332], [9.978, 0.842, 7.398], [9.97, 1.032, 5.782], [5.452, 10.163, 7.498], [8.366, 7.775, 5.359], [2.284, 2.568, 9.71], [2.732, 6.909, 7.055], [1.519, 9.321, 11.38], [0.962, 0.732, 5.174], [1.514, 8.205, 14.627], [2.734, 6.74, 12.276], [2.357, 5.245, 11.98], [9.45, 2.54, 5.423], [2.49, 1.681, 6.912], [1.286, 7.313, 17.526], [7.912, 9.303, 5.7], [5.934, 6.582, 14.169], [6.222, 9.158, 9.653], [9.066, 6.73, 6.414], [6.359, 9.192, 11.277], [4.341, 6.862, 6.71], [4.889, 5.607, 5.805], [0.263, 9.256, 14.6], [9.337, 5.275, 5.732], [9.743, 3.706, 8.944], [7.906, 0.758, 13.96], [0.046, 7.358, 6.744], [2.486, 5.012, 10.35], [9.352, 4.586, 10.199], [7.828, 9.237, 7.334], [9.434, 9.221, 21.987], [3.88, 7.159, 17.737], [3.978, 5.751, 19.896], [0.047, 0.471, 21.708], [6.766, 7.471, 23.078], [5.615, 2.221, 23.517], [4.175, 2.219, 21.998], [2.806, 9.212, 23.46], [1.421, 5.801, 19.591], [0.362, 5.721, 23.523], [9.133, 9.276, 19.902], [5.615, 5.724, 23.517], [0.38, 1.661, 12.654], [9.045, 3.931, 17.873], [6.767, 3.972, 23.083], [2.805, 5.716, 23.471], [6.483, 7.376, 17.62], [0.048, 3.969, 21.711], [9.432, 2.221, 21.99], [2.819, 7.132, 15.855], [2.769, 0.469, 21.512], [5.295, 3.969, 21.702], [2.806, 2.212, 23.476], [4.434, 6.722, 14.744], [9.433, 5.721, 21.986], [3.465, 2.243, 19.852], [0.363, 2.218, 23.527], [4.315, 3.106, 15.161], [6.755, 7.949, 14.399], [6.674, 2.171, 19.196], [9.837, 9.213, 13.316], [2.681, 4.108, 19.392], [10.383, 5.699, 18.116], [1.228, 0.827, 18.247], [2.57, 7.448, 19.346], [5.296, 7.467, 21.692], [4.178, 5.717, 21.997], [2.772, 7.457, 21.512], [8.054, 2.225, 23.455], [7.723, 7.61, 19.419], [0.834, 0.27, 14.83], [8.307, 2.506, 11.881], [1.515, 7.466, 23.097], [1.513, 3.966, 23.103], [8.023, 3.971, 21.498], [9.146, 7.484, 18.055], [5.299, 5.737, 18.24], [8.022, 0.475, 21.498], [6.763, 0.472, 23.081], [8.949, 0.468, 17.847], [10.324, 2.229, 18.026], [8.054, 9.222, 23.448], [2.887, 0.343, 19.318], [6.64, 9.362, 19.251], [5.066, 9.142, 17.5], [2.77, 3.959, 21.519], [0.364, 9.219, 23.524], [4.18, 9.217, 21.989], [8.988, 3.748, 14.158], [1.515, 0.467, 23.099], [3.973, 4.188, 17.896], [0.051, 7.472, 21.703], [7.716, 3.963, 19.378], [5.615, 9.221, 23.511], [8.055, 5.725, 23.45], [4.038, 9.093, 19.659], [8.025, 7.469, 21.496], [9.263, 2.212, 19.834], [9.206, 5.627, 19.815], [5.293, 0.471, 21.696], [7.719, 0.493, 19.491], [8.164, 4.16, 15.868], [9.233, 0.279, 12.039], [5.855, 6.089, 12.607], [9.556, 3.856, 12.205], [2.926, 8.717, 12.776], [4.938, 9.281, 12.093], [8.302, 0.643, 15.775], [0.013, 9.238, 18.118], [6.656, 5.771, 19.724], [5.096, 0.945, 12.722], [9.669, 2.167, 16.122], [7.058, 2.287, 16.041], [4.366, 1.393, 10.93], [0.767, 4.91, 12.367], [6.759, 9.983, 16.499], [5.124, 2.516, 17.083], [9.432, 5.724, 16.222], [6.574, 4.314, 17.588], [4.324, 0.53, 17.874], [1.563, 9.153, 19.557], [7.038, 0.075, 11.729], [1.079, 3.772, 18.204], [8.084, 7.449, 15.955], [9.736, 9.097, 15.905]]}, "notes_on_the_results": {"known_limit": "Where our DFT code holds a lanthanide's 4f shell in the core, it uses pslibrary's PAW files with an added f projector. That projector was set by agreement with VASP, so a repeat in VASP isn't wholly independent. "}, "run_times": ["melt and quench of 2 cells with the learned potential PET-MAD, 64 runs (167 atoms): 2,405 to 5,706 s each on 4 vCPUs (AMD EPYC, Intel Xeon).", "r²SCAN relaxation in our DFT code, 128 runs (167 atoms): 357 to 2,439 s each on 16 vCPUs (AMD EPYC, Intel Xeon).", "HSE06 single point in our DFT code, 4 runs (167 atoms): 671 to 1,507 s each on 16 vCPUs (AMD EPYC, Intel Xeon)."]}